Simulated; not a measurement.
{"material": "amorphous SiO₂/largely crystalline HfO₂ with an oxide layer of 75% Ta and 25% Sr", "family": "dipole layers between amorphous silica and largely crystalline hafnia", "design": {"dopant": "Ta", "codopant": "Sr", "share": 25}, "added_cations_1e14_per_cm2": {"Sr": 1.81, "Ta": 5.44}, "method": "Learned potentials made this structure. NEP89 quenched the two films, and PET-MAD relaxed them, and then, with every mass set to 25 u, melted the middle of the stack at 5000 K, held it at 3200 K for 4.5 ps, cooled it to 1400 K in 9 ps and then to 100 K, and relaxed it. r²SCAN at 500 eV (PAW, Γ point, dipole correction) then relaxed it for up to 12 steps, towards 0.12 eV/Å. Atoms tagged 0 stayed where the potentials put them, and those tagged 2 moved as one body. The undoped stacks' and crystalline oxides' values were calculated beforehand in the DFT code, with the same PAW files. A threshold shift is the vacuum step of a blank, which is the same stack with a layer of HfO₂, less this stack's.", "check_against_measurements": "This method missed its check: for six elements, differences between mean shifts were 0.32 V off, where 0.25 was allowed and predicting no change gives 0.44. That supports a large change's direction, and not its size. The other quantities are unchecked. Measured with Sr alone, in other stacks: the most negative of five caps of unknown dose (Kirsch et al., Applied Physics Letters, 2008), whose shifts were 0.25 to 0.6 V in size (Sivasubramani et al., VLSI Symposium 2007).", "limits": "There is no silicon channel, gate metal or fixed charge, and the layer was put at the interface by hand. The potentials have no explicit long-range electrostatics. PET-MAD's energies favour large dipoles more than r²SCAN's do, so it probably exaggerates differences between layers. The slab's free faces can set its gap. The melt's height is fixed by an assumed volume for each oxide, which the added thickness mostly repeats.", "note": "This is one small glass. Its step scatters from glass to glass by 0.6 to 1.2 V, depending on the layer, so only the mean of many is a prediction. A state's shares are as the DFT code divides it among the atoms, and another division would give other shares.", "zero_of_the_shifts": "The blank only adds HfO₂ to HfO₂, which should shift nothing, yet its vacuum step lies 0.26 ± 0.05 V from that of the stack with no layer, for an unknown cause. So the zero of these shifts is unsure by about that much, and those from the blank were mostly more negative than the measured ones.", "threshold_shift_of_all_cells_V": {"mean": -0.465, "standard_error": 0.065, "cells": 127, "mean_from_the_stack_with_no_layer": -0.205}, "r2SCAN": {"vacuum_step_hafnia_less_silica_eV": -1.736, "slab_gap_eV": 3.731, "highest_filled_state_shares": {"O": 0.95, "Si": 0.0, "Hf": 0.01, "Ta": 0.03, "Sr": 0.01}, "lowest_empty_state_shares": {"O": 0.46, "Si": 0.0, "Hf": 0.48, "Ta": 0.06, "Sr": 0.0}, "threshold_shift_V": -0.122, "largest_force_left_eV_per_angstrom": 1.295, "dopants": {"Sr": {"effective_coordination_number": 5.24, "oxygen_bond_angstrom": 2.566, "share_of_its_oxygens_on_Si": 0.25, "share_of_its_oxygens_on_Hf": 0.25}, "Ta": {"effective_coordination_number": 4.72, "oxygen_bond_angstrom": 1.928, "share_of_its_oxygens_on_Si": 0.16, "share_of_its_oxygens_on_Hf": 0.48}}, "Si_O_Si_bridges": 46, "oxygens_on_one_Si": 4, "O_O_bonds": 0}, "structure_from_the_learned_potentials": {"cell_angstrom": [10.5, 10.5, 30.0], "elements": "O O Si O Si O O O O O Si Si O O O O O O O Si O O Si O O O O O Si O O O O Si O Si O Si O O Si O O O Si O O O Si O Si Si Si Si Si O O O O O O O O O Si Si Si Si O Si O Si Hf O O O Hf Hf O O O O O O Hf Hf O O O O O O O O O O O O O O O Hf Hf O O Hf Hf O O Hf Hf O O O Hf O O Hf Hf Hf O Hf O O O O O Hf O O Hf Hf O Hf O O O O Hf Hf O O Hf Hf O Ta O Ta O Ta O O Sr O O O O Sr Ta O O O O O O O O Ta Ta", "tags": "0001001101111000001110110011010100000101011001001011111111001111100000001122122121212221211112212222221121111222212211221121211222112111121211121111111111111111111111111", "positions_angstrom": [[3.497, 2.172, 6.49], [4.709, 10.22, 8.817], [0.591, 2.062, 8.852], [7.42, 2.538, 9.573], [2.102, 1.363, 6.5], [1.678, 7.81, 5.392], [0.83, 2.168, 10.43], [3.119, 3.533, 10.973], [9.574, 1.588, 8.508], [8.684, 0.406, 10.643], [6.932, 4.018, 9.96], [9.46, 5.137, 11.59], [5.706, 3.978, 10.993], [1.025, 2.388, 5.835], [9.637, 4.157, 6.583], [4.038, 8.484, 6.044], [7.383, 0.137, 8.459], [5.687, 0.768, 6.65], [4.888, 8.275, 10.836], [4.281, 4.531, 11.498], [10.325, 5.929, 10.453], [10.448, 8.305, 9.125], [4.576, 1.014, 9.839], [8.148, 4.641, 10.815], [1.365, 6.654, 7.773], [8.922, 6.267, 8.204], [8.296, 7.563, 10.463], [2.349, 7.846, 10.041], [2.509, 8.99, 6.15], [9.106, 9.062, 12.47], [2.26, 10.498, 5.625], [3.097, 0.989, 10.518], [4.19, 7.248, 8.421], [8.236, 1.189, 9.327], [9.948, 6.637, 5.857], [6.011, 10.142, 7.791], [7.526, 5.428, 6.163], [3.885, 7.32, 10.003], [5.747, 3.474, 6.565], [5.008, 9.75, 13.0], [4.978, 2.168, 7.105], [9.015, 6.325, 12.68], [10.159, 3.906, 12.39], [4.911, 2.234, 8.748], [9.001, 5.64, 6.712], [6.771, 7.782, 12.636], [5.216, 6.1, 6.525], [1.629, 1.094, 8.049], [0.199, 2.508, 13.09], [0.963, 3.523, 8.212], [5.218, 8.252, 12.431], [9.5, 7.02, 9.51], [5.769, 0.661, 12.774], [2.269, 2.207, 11.179], [8.291, 7.713, 12.09], [3.977, 5.879, 10.682], [4.25, 4.651, 13.103], [1.795, 2.17, 12.741], [6.573, 4.87, 8.618], [2.074, 9.091, 7.703], [5.39, 1.594, 14.074], [7.35, 0.422, 12.871], [9.881, 1.166, 12.772], [5.502, 1.1, 11.194], [8.778, 0.137, 12.22], [6.244, 4.941, 7.011], [4.938, 7.596, 7.053], [1.471, 7.997, 8.698], [6.199, 8.6, 7.325], [1.042, 6.544, 6.174], [1.518, 5.007, 5.89], [0.704, 3.779, 6.61], [9.93, 9.133, 20.514], [4.915, 2.966, 19.816], [6.306, 6.63, 22.792], [9.806, 4.107, 22.603], [6.25, 4.317, 20.451], [8.055, 5.515, 23.085], [8.051, 9.394, 24.538], [6.347, 0.267, 19.048], [6.306, 4.106, 22.601], [7.996, 5.415, 20.873], [2.805, 6.629, 22.794], [8.122, 0.053, 20.974], [4.555, 5.516, 23.084], [1.054, 0.267, 23.07], [8.058, 6.955, 24.605], [10.152, 2.336, 19.594], [9.804, 1.386, 22.784], [2.878, 7.649, 18.85], [8.08, 8.055, 20.607], [4.414, 9.123, 16.972], [4.523, 5.219, 20.986], [4.553, 9.395, 24.542], [4.555, 6.954, 24.608], [6.427, 5.207, 18.534], [6.302, 9.358, 22.589], [4.553, 4.141, 24.554], [9.805, 6.632, 22.783], [4.553, 1.699, 24.599], [9.805, 9.361, 22.587], [6.306, 8.104, 24.175], [6.298, 8.53, 16.801], [4.54, 0.136, 20.903], [2.805, 9.356, 22.588], [8.168, 6.858, 19.012], [9.643, 4.056, 20.454], [2.562, 2.21, 19.507], [1.036, 4.93, 20.89], [1.054, 5.515, 23.083], [9.805, 8.103, 24.17], [1.056, 4.141, 24.555], [1.054, 1.698, 24.601], [2.518, 5.034, 18.784], [2.805, 8.104, 24.175], [2.804, 1.382, 22.783], [9.735, 5.401, 18.978], [4.474, 1.176, 19.003], [9.805, 2.848, 24.183], [6.304, 2.848, 24.181], [2.933, 10.284, 18.866], [1.107, 0.948, 18.825], [8.054, 4.141, 24.557], [7.782, 2.934, 20.329], [2.803, 4.105, 22.599], [4.653, 8.095, 20.795], [8.27, 7.75, 17.008], [4.553, 0.266, 23.069], [1.05, 6.954, 24.605], [6.304, 1.382, 22.786], [8.22, 1.259, 19.314], [2.95, 4.018, 20.347], [8.054, 1.699, 24.603], [2.943, 8.997, 20.524], [1.058, 10.473, 20.853], [6.41, 8.031, 18.718], [1.137, 7.852, 20.671], [1.053, 9.394, 24.541], [1.089, 6.446, 19.103], [8.055, 0.269, 23.069], [9.474, 0.078, 16.234], [5.915, 6.656, 15.986], [6.255, 9.192, 20.477], [2.805, 2.848, 24.179], [3.864, 4.755, 15.966], [3.436, 5.971, 14.386], [6.688, 10.265, 15.907], [6.512, 1.618, 15.801], [0.296, 2.739, 14.67], [2.662, 8.401, 17.151], [8.116, 2.056, 14.891], [3.073, 7.398, 15.592], [10.171, 5.793, 15.201], [9.912, 7.918, 18.846], [9.742, 10.417, 18.9], [10.199, 8.184, 15.097], [0.86, 1.919, 17.087], [2.761, 2.51, 15.504], [9.969, 8.877, 16.712], [4.865, 1.79, 17.029], [4.196, 7.292, 13.19], [7.85, 1.858, 17.395], [1.768, 5.454, 14.059], [9.391, 3.973, 16.614], [1.28, 9.716, 17.144], [1.034, 7.091, 17.153], [6.456, 3.778, 15.897], [5.585, 5.036, 16.785], [9.568, 2.234, 16.207]]}, "structure_after_r2SCAN": {"cell_angstrom": [10.5, 10.5, 30.0], "elements": "O O Si O Si O O O O O Si Si O O O O O O O Si O O Si O O O O O Si O O O O Si O Si O Si O O Si O O O Si O O O Si O Si Si Si Si Si O O O O O O O O O Si Si Si Si O Si O Si Hf O O O Hf Hf O O O O O O Hf Hf O O O O O O O O O O O O O O O Hf Hf O O Hf Hf O O Hf Hf O O O Hf O O Hf Hf Hf O Hf O O O O O Hf O O Hf Hf O Hf O O O O Hf Hf O O Hf Hf O Ta O Ta O Ta O O Sr O O O O Sr Ta O O O O O O O O Ta Ta", "tags": "0001001101111000001110110011010100000101011001001011111111001111100000001122122121212221211112212222221121111222212211221121211222112111121211121111111111111111111111111", "positions_angstrom": [[3.497, 2.172, 6.49], [4.709, 10.22, 8.817], [0.591, 2.062, 8.852], [7.432, 2.551, 9.554], [2.102, 1.363, 6.5], [1.678, 7.81, 5.392], [0.854, 2.14, 10.423], [3.09, 3.57, 10.992], [9.574, 1.588, 8.508], [8.654, 0.448, 10.656], [6.911, 4.012, 9.957], [9.432, 5.156, 11.541], [5.673, 3.931, 10.973], [1.025, 2.388, 5.835], [9.637, 4.157, 6.583], [4.038, 8.484, 6.044], [7.383, 0.137, 8.459], [5.687, 0.768, 6.65], [4.853, 8.327, 10.86], [4.28, 4.552, 11.49], [10.312, 5.943, 10.42], [10.448, 8.305, 9.125], [4.602, 1.013, 9.834], [8.091, 4.691, 10.808], [1.365, 6.654, 7.773], [8.922, 6.267, 8.204], [8.252, 7.557, 10.417], [2.346, 7.845, 10.042], [2.509, 8.99, 6.15], [9.121, 9.078, 12.33], [2.26, 10.498, 5.625], [3.148, 1.011, 10.56], [4.19, 7.248, 8.421], [8.236, 1.189, 9.327], [9.948, 6.637, 5.857], [6.011, 10.142, 7.791], [7.526, 5.428, 6.163], [3.889, 7.343, 10.006], [5.747, 3.474, 6.565], [5.045, 9.813, 13.041], [4.978, 2.168, 7.105], [9.017, 6.356, 12.629], [10.131, 3.878, 12.235], [4.911, 2.234, 8.748], [9.001, 5.64, 6.712], [6.771, 7.833, 12.615], [5.216, 6.1, 6.525], [1.629, 1.094, 8.049], [0.159, 2.538, 13.0], [0.963, 3.523, 8.212], [5.213, 8.306, 12.449], [9.485, 7.035, 9.496], [5.8, 0.722, 12.746], [2.283, 2.219, 11.183], [8.275, 7.735, 12.041], [4.016, 5.902, 10.673], [4.276, 4.721, 13.089], [1.766, 2.164, 12.732], [6.573, 4.87, 8.618], [2.074, 9.091, 7.703], [5.339, 1.791, 13.906], [7.374, 0.456, 12.938], [9.881, 1.16, 12.773], [5.584, 1.061, 11.146], [8.77, 0.15, 12.216], [6.244, 4.941, 7.011], [4.938, 7.596, 7.053], [1.471, 7.997, 8.698], [6.199, 8.6, 7.325], [1.042, 6.544, 6.174], [1.518, 5.007, 5.89], [0.704, 3.779, 6.61], [9.566, 10.135, 20.356], [4.739, 4.361, 18.775], [5.98, 7.651, 22.646], [9.48, 5.128, 22.456], [5.999, 5.343, 20.24], [7.73, 6.536, 22.938], [7.725, 10.415, 24.392], [6.037, 1.4, 19.055], [5.98, 5.127, 22.454], [7.656, 6.447, 20.78], [2.479, 7.651, 22.648], [7.826, 1.052, 20.845], [4.229, 6.537, 22.938], [0.728, 1.288, 22.924], [7.733, 7.976, 24.458], [9.876, 3.468, 19.536], [9.479, 2.408, 22.638], [2.252, 8.892, 18.503], [7.729, 9.085, 20.419], [4.012, 9.595, 16.366], [4.246, 6.145, 20.832], [4.227, 10.416, 24.396], [4.229, 7.975, 24.461], [6.357, 6.252, 18.465], [5.976, 10.379, 22.442], [4.228, 5.162, 24.407], [9.48, 7.654, 22.636], [4.227, 2.72, 24.453], [9.48, 10.382, 22.44], [5.98, 9.126, 24.029], [5.911, 8.998, 16.547], [4.181, 1.196, 20.74], [2.479, 10.377, 22.442], [7.803, 7.828, 18.831], [9.286, 5.142, 20.348], [2.415, 3.352, 19.617], [0.708, 6.044, 20.722], [0.728, 6.536, 22.937], [9.48, 9.124, 24.023], [0.73, 5.162, 24.409], [0.729, 2.72, 24.455], [2.221, 6.227, 18.605], [2.479, 9.125, 24.029], [2.478, 2.403, 22.637], [9.383, 6.424, 18.848], [4.178, 2.238, 18.831], [9.479, 3.87, 24.036], [5.979, 3.869, 24.034], [2.581, 11.486, 18.657], [0.831, 2.141, 18.994], [7.728, 5.162, 24.41], [7.462, 3.946, 20.183], [2.477, 5.127, 22.453], [4.26, 9.149, 20.504], [7.891, 8.337, 16.819], [4.227, 1.287, 22.922], [0.724, 7.975, 24.458], [5.979, 2.403, 22.64], [7.949, 2.246, 19.212], [2.576, 5.237, 20.194], [7.729, 2.72, 24.457], [2.562, 10.078, 20.271], [0.794, 11.494, 20.778], [6.063, 9.096, 18.498], [0.77, 8.898, 20.56], [0.728, 10.415, 24.395], [0.702, 7.535, 18.975], [7.729, 1.29, 22.923], [9.268, 0.592, 16.079], [5.286, 6.985, 16.166], [5.908, 10.217, 20.305], [2.479, 3.869, 24.032], [3.568, 4.877, 15.925], [3.319, 5.962, 14.281], [6.478, 10.809, 15.941], [6.323, 2.14, 15.646], [0.2, 2.852, 14.558], [2.313, 8.845, 16.552], [7.901, 2.591, 14.731], [2.512, 7.411, 15.32], [10.301, 6.252, 14.976], [9.566, 8.973, 18.621], [9.546, 11.518, 18.889], [9.554, 8.533, 14.789], [0.614, 2.465, 17.076], [2.507, 2.172, 15.393], [9.669, 9.328, 16.362], [4.58, 2.256, 16.821], [4.215, 7.37, 13.252], [7.702, 2.459, 17.234], [1.718, 5.449, 13.713], [9.368, 4.512, 16.32], [1.182, 10.14, 16.013], [0.498, 7.813, 16.928], [6.22, 4.254, 16.055], [5.147, 5.315, 17.001], [9.387, 2.734, 16.06]]}, "run_times": ["melt and quench of 2 cells with the learned potential PET-MAD, 64 runs (169 atoms): 2,132 to 3,980 s each on 4 vCPUs (AMD EPYC, Intel Xeon).", "r²SCAN relaxation, 128 runs (169 atoms): 130 to 752 s each on 16 vCPUs (AMD EPYC, Intel Xeon).", "HSE06 single point, 4 runs (169 atoms): 419 to 652 s each on 16 vCPUs (AMD EPYC)."]}